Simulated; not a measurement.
{"formula": "SrRuAl11", "space_group": "C2/m", "property": "orbital make-up of the electronic states", "method": {"name": "r²SCAN, with Löwdin's projections of the states", "program": "our DFT code", "known_error": "In our tests on 61 crystals, our DFT code and VASP agreed within 0.05 eV on a centre and 1 point on a share nine times in ten, but another choice of orbitals often changes a share by 10 to 60% of itself, and typically moves a centre by 0.1 eV, or by 0.3 for an early metal's d and 0.7 for a metal's p."}, "notes": ["Our DFT code projects the states on free atoms' orbitals, made orthogonal by Löwdin's method, and our own script averages over energy, so counts and shares are approximate.", "A shell's centre is the mean energy of the middle 80% of its filled states, over all its element's atoms, and its marks are the means around their 10% and 90% points. Its count includes its share of the bonds, so a formally empty shell has one too.", "Energies are from the Fermi level, and states are counted down to −12 eV, or −17 for Al 3p. A shell may have gaps between its marks, so its centre is a mean and needn't be a level. Weight in a distant band can pull a mark far out, and the centre too.", "Densities of states are of both spins, and are converged to about 5%, except beside narrow peaks and in dips. Those at the Fermi level are averaged over about 0.1 eV, so beside a steep edge they take in its tail.", "The rest of the states lies in shells that aren't named, such as most elements' outer s, or in no orbital, as between the atoms. Most metals' empty p shells aren't projected on, so their neighbours' counts and shares take in part of that weight.", "The empty d shell of Sr is projected on for the shares, and not for the counts.", "The d shell of Sr is wide enough to take in part of the neighbours' states, so its weight at the Fermi level can be too high."], "values": {"filled_shells": {"Ru 4d": {"electrons_per_atom": 7.7, "centre_eV": -2.86, "lower_mark_eV": -5.1, "upper_mark_eV": -1.1}, "Al 3p": {"electrons_per_atom": 2.1, "centre_eV": -4.15, "lower_mark_eV": -8.5, "upper_mark_eV": -1.0}}, "states_at_the_fermi_level_per_eV_per_atom": 0.38, "mean_states_per_eV_per_atom_in_ranges_from_the_fermi_level": {"−1.5 to 0 eV": 0.35, "−0.3 to 0 eV": 0.35, "0 to 0.3 eV": 0.37, "0 to 1.5 eV": 0.41}, "shares_at_the_fermi_level_percent": {"Al 3p": 52, "Ru 4d": 12, "Sr 4d": 6, "the rest": 30}, "states_at_the_fermi_level_per_eV_per_atom_of_its_element": {"Sr 4d": 0.32, "Ru 4d": 0.6, "Al 3p": 0.23}}, "structure": {"cell": {"a": 5.243, "b": 12.771, "c": 7.153, "beta": 110.73}, "sites": [["Sr", "2a", 0, 0, 0], ["Ru", "2d", 0, 0.5, 0.5], ["Al", "2c", 0, 0, 0.5], ["Al", "4e", 0.25, 0.25, 0], ["Al", "8j", 0.1094, 0.3892, 0.2318], ["Al", "8j", 0.1887, 0.1738, 0.3618]], "relaxed_in": "r²SCAN", "starting_structure": "a calculated one from the Alexandria database"}, "ground_state": {"method": "r²SCAN", "program": "our DFT code", "energy_above_hull_meV_per_atom": 44, "magnetic_order": "none"}, "notes_on_the_results": {"notes": ["Within 1.5 eV of the Fermi level the density of states, per eV and atom and averaged over about 0.1 eV, is highest (0.46) at +1.30 eV. Within 1.5 eV of the Fermi level it is lowest (0.29) at −0.80 eV."]}, "run_times": {"this_property": ["Our DFT code, r²SCAN single point with density of states, 2 runs (13 atoms, 384 k-points, 1,960-point k-mesh for the density of states): 35 to 41 s each on 16 vCPUs (AMD EPYC).", "Of these, the runs added for the analysis of the shells (methods run: r²SCAN) used 9.3 vCPU-minutes.", "Of these, the runs added for the analysis of the Fermi level (methods run: r²SCAN) used 11 vCPU-minutes.", "A calculation may also rest on runs that weren't added for it."]}}